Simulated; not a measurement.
{"formula": "MgTa2Ru3", "space_group": "P4/mmm", "property": "orbital make-up of the electronic states", "method": {"name": "r²SCAN, with Löwdin's projections of the states", "program": "our DFT code", "known_error": "In our tests on 61 crystals, our DFT code and VASP agreed within 0.05 eV on a centre and 1 point on a share nine times in ten, but another choice of orbitals often changes a share by 10 to 60% of itself, and typically moves a centre by 0.1 eV, or by 0.3 for an early metal's d and 0.7 for a metal's p."}, "notes": ["Our DFT code projects the states on free atoms' orbitals, made orthogonal by Löwdin's method, and our own script averages over energy, so counts and shares are approximate.", "A shell's centre is the mean energy of the middle 80% of its filled states, over all its element's atoms, and its marks are the means around their 10% and 90% points. Its count includes its share of the bonds, so a formally empty shell has one too.", "Energies are from the Fermi level, and states are counted down to −12 eV, or −17 for Ta 5d. A shell may have gaps between its marks, so its centre is a mean and needn't be a level. Weight in a distant band can pull a mark far out, and the centre too.", "Densities of states are of both spins, and are converged to about 5%, except beside narrow peaks and in dips. Those at the Fermi level are averaged over about 0.1 eV, so beside a steep edge they take in its tail.", "The rest of the states lies in shells that aren't named, such as most elements' outer s, or in no orbital, as between the atoms. Most metals' empty p shells aren't projected on, so their neighbours' counts and shares take in part of that weight.", "These states are calculated without spin–orbit coupling, which would split Ta 5d."], "values": {"filled_shells": {"Ta 5d": {"electrons_per_atom": 3.7, "centre_eV": -3.8, "lower_mark_eV": -5.6, "upper_mark_eV": -1.6}, "Ru 4d": {"electrons_per_atom": 7.4, "centre_eV": -3.19, "lower_mark_eV": -5.2, "upper_mark_eV": -1.5}}, "states_at_the_fermi_level_per_eV_per_atom": 0.17, "mean_states_per_eV_per_atom_in_ranges_from_the_fermi_level": {"−1.5 to 0 eV": 0.36, "−0.3 to 0 eV": 0.12, "0 to 0.3 eV": 0.46, "0 to 1.5 eV": 0.99}, "shares_at_the_fermi_level_percent": {"Ru 4d": 54, "Ta 5d": 36, "the rest": 10}, "states_at_the_fermi_level_per_eV_per_atom_of_its_element": {"Ta 5d": 0.18, "Ru 4d": 0.19}}, "structure": {"cell": {"a": 3.15, "c": 9.433}, "sites": [["Mg", "1a", 0, 0, 0], ["Ta", "2g", 0, 0, 0.3254], ["Ru", "1d", 0.5, 0.5, 0.5], ["Ru", "2h", 0.5, 0.5, 0.1794]], "relaxed_in": "r²SCAN", "starting_structure": "a calculated one from the Alexandria database"}, "ground_state": {"method": "r²SCAN", "program": "our DFT code", "energy_above_hull_meV_per_atom": 0, "magnetic_order": "none"}, "notes_on_the_results": {"notes": ["Within 1.5 eV of the Fermi level the density of states, per eV and atom and averaged over about 0.1 eV, is highest (1.30) at +1.35 eV. Within 1.5 eV of the Fermi level it is lowest (0.12) at −0.10 eV."]}, "run_times": {"this_property": ["Our DFT code, r²SCAN single point with density of states (6 atoms, 484 k-points, 3,087-point k-mesh for the density of states): 29 s on 4 vCPUs (AMD EPYC)."]}}